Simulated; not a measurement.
{"formula": "GeAs4Se8", "space_group": "F-43m", "property": "Seebeck coefficient against doping and temperature", "of": {"carriers": "holes"}, "method": {"name": "Boltzmann equation at a constant relaxation time, on HSE06's bands with spin–orbit coupling, as our own script fitted them to its levels and r²SCAN's", "program": "The DFT code and BoltzTraP2 26.3.1", "known_error": "In our tests on 16 doped crystals with gaps under 1 eV in r²SCAN, it missed 66 measured coefficients by 20 μV/K in the median, and nine in ten by under 70."}, "notes": ["BoltzTraP2 interpolated the bands from 112 k-points that symmetry leaves distinct, and misses further points near the edges by about 1 meV.", "Each mass is that of one parabolic band with as many holes and the same conductivity or Seebeck coefficient. Those are of the holes alone, and count the undoped crystal's own among them.", "While one sign of carrier conducts, the coefficient depends on how the relaxation time changes with energy, and not on its length. The second set of values has scattering in proportion to the density of states, which in doped crystals missed measurements by more, nearly always falling short, and sometimes had the wrong sign.", "The highest power factor is sought among the dopings of 10¹⁷ to 10²¹ per cm³ that give the coefficient the carriers' own sign, and leave the Fermi level within 0.5 eV of the gap.", "Doping only moves the Fermi level in the static crystal's bands, which is crude at 10²¹ per cm³. Phonon drag and polarons are left out, and whether the crystal can be so doped or so heated isn't calculated."], "caution": "Some of these results are doubtful; see the notes after them.", "values": {"net_doping_per_cm3": [1e+18, 1e+19, 1e+20, 1e+21], "seebeck_coefficient_microvolt_per_K": {"300 K": [571, 375, 196, 55], "600 K": [669, 473, 279, 104], "900 K": [141, 506, 325, 140]}, "seebeck_coefficient_with_scattering_by_density_of_states_microvolt_per_K": {"300 K": [488, 292, 123, 23], "600 K": [585, 400, 211, 59], "900 K": [-368, 372, 265, 96]}, "conductivity_over_relaxation_time_1e18_per_ohm_m_s": {"300 K": [0.05, 0.5, 4.9, 42], "600 K": [0.045, 0.44, 4.4, 37], "900 K": [0.085, 0.39, 3.8, 32]}, "undoped_seebeck_coefficient_microvolt_per_K": {"600 K": -356, "900 K": -251}, "undoped_seebeck_coefficient_with_scattering_by_density_of_states_microvolt_per_K": {"600 K": -690, "900 K": -470}, "undoped_conductivity_over_relaxation_time_1e18_per_ohm_m_s": {"600 K": 0.0033, "900 K": 0.095}, "undoped_carriers_of_each_sign_per_cm3": {"600 K": 2e+16, "900 K": 6.5e+17}, "fermi_level_below_the_valence_band_top_eV": {"300 K": [-0.1, -0.04, 0.03, 0.17], "600 K": [-0.27, -0.15, -0.02, 0.15], "900 K": [-0.44, -0.28, -0.1, 0.12]}, "conductivity_mass_in_electron_masses": {"300 K": [0.57, 0.57, 0.57, 0.67], "600 K": [0.63, 0.63, 0.64, 0.77], "900 K": [0.74, 0.74, 0.75, 0.87]}, "seebeck_mass_in_electron_masses": {"300 K": [1.8, 1.8, 2.0, 1.9], "600 K": [2.0, 2.0, 2.0, 1.9], "900 K": [1.9, 1.9, 1.9, 1.8]}, "highest_power_factor_over_relaxation_time_1e10_W_per_m_K2_s": {"300 K": 23, "600 K": 47, "900 K": 66}, "doping_at_that_power_factor_per_cm3": {"300 K": 3e+20, "600 K": 4e+20, "900 K": 6e+20}, "seebeck_coefficient_at_that_power_factor_microvolt_per_K": {"300 K": 125, "600 K": 164, "900 K": 175}, "gap_of_these_bands_eV": 0.85}, "structure": {"cell": {"a": 10.975}, "sites": [["Ge", "4a", 0, 0, 0], ["As", "16e", 0.3858, 0.3858, 0.3858], ["Se", "16e", 0.1243, 0.1243, 0.1243], ["Se", "16e", 0.6191, 0.6191, 0.6191]], "relaxed_in": "r²SCAN+rVV10", "starting_structure": "a calculated one from the Open Quantum Materials Database"}, "ground_state": {"method": "r²SCAN+rVV10", "program": "dft", "energy_above_hull_meV_per_atom": 47, "magnetic_order": "none"}, "notes_on_the_results": {"notes": ["The bands are r²SCAN's, corrected by a fit to HSE06's own levels at 33 k-points. Near the edges the fit misses a point that is left out of it by about 2 meV, on average.", "The bands have a gap of 0.85 eV, against a gap of 0.54 eV in r²SCAN with spin–orbit coupling.", "Within 0.3 eV of their top, the valence bands have maxima at X (3 valleys) and at X (3 valleys, 0.06 eV lower). Valleys with a barrier of under 15 meV between them count as one.", "The undoped crystal's own electrons and holes change the coefficient by 10 μV/K or more up to 10¹⁹ per cm³ at 900 K, and the second set's often at heavier doping and lower temperature too. Those values hang on the gap, and on giving electrons and holes the same relaxation time.", "The undoped values hang on the gap, and the coefficient above all on the assumption that electrons and holes have the same relaxation time. At 600 K they hold only for a perfect crystal, since a real one's defects can outnumber so few carriers. At 300 K the gap is too wide for the sums to give them.", "The remaining notes are on the crystal's structure and ground state.", "At its size, the gap in r²SCAN+rVV10 is typically 20 to 40% too narrow, by our tests, and can be under half the real one."]}, "run_times": {"this_property": ["r²SCAN single point, 2 runs (13 atoms): 10 s (3×3×3 k-mesh) and 18 s (5×5×5 k-mesh) on 4 vCPUs (Intel Xeon).", "r²SCAN single point with band energies, 2 runs (13 atoms, 4×4×4 k-mesh): 14 s (bands at 34 k-points) and 15 s (bands at 21 k-points) on 4 vCPUs.", "r²SCAN+SOC single point with band energies, 5 runs (13 atoms, 4×4×4 k-mesh): from 14 s (bands at 8 k-points) to 98 s (bands at 71 k-points) on 16 vCPUs (AMD EPYC), summing to 3.7 min.", "Gaussian-process model of a hybrid's correction to the bands, 3 runs: 1 to 2 s each on 4 vCPUs (AMD EPYC), summing to 4 s.", "HSE06+SOC single point with band energies, 5 runs (13 atoms, 16 k-points, bands at 6 k-points, light settings): 2.8 to 5.0 min each on 32 vCPUs, summing to 19 min.", "BoltzTraP2, band interpolation and Boltzmann transport (13 atoms, 14 bands, 112 irreducible k-points): 5 s on 4 vCPUs (AMD EPYC).", "BoltzTraP2, band interpolation and search for valleys (13 atoms, 14 bands, 112 irreducible k-points): 5 s on 4 vCPUs (AMD EPYC).", "Together these used 11 vCPU-hours."]}}